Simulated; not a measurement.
{"formula": "MoPt", "space_group": "P4/mmm", "property": "relaxed structure and formation energy", "method": {"name": "r²SCAN", "program": "dft", "known_error": "On alloys and other crystals with few anions or none in our tests, it missed measured formation enthalpies by 0.05 eV per atom and volumes by 1.5% on average. Its competing phases and elements may have used any of our builds. Put on one zero, their energies agreed within 0.13 meV per atom in nine of ten, but about one magnetic run in fifty ended in another state."}, "notes": ["A learned potential took the relaxation's first steps, and DFT finished it. No distortion of lower symmetry was looked for, except any that an order of spins or orbitals brings, so the crystal may be unstable against one.", "The values with spin–orbit coupling rest on a further run, with no atom moved and the spins started along c. All the others leave it out.", "The hull is built from a list of measured and predicted phases of these elements, in the same method. Most of those were relaxed by a learned potential and then loosely by DFT, which in a few left the potential's cell as it was.", "In our tests the cohesive energies of 22 transition metals missed by 0.4 eV per atom on average, and a compound carries its elements' errors in proportion.", "The states at the Fermi level are averaged over about 0.1 eV.", "The formation energy is relative to bcc Mo and fcc Pt."], "caution": "Some of these results are doubtful; see the notes after them.", "structure": {"cell": {"a": 2.714, "c": 4.125}, "sites": [["Mo", "1a", 0, 0, 0], ["Pt", "1d", 0.5, 0.5, 0.5]], "relaxed_in": "r²SCAN", "before_relaxation": {"source": "a calculated one from the Alexandria database", "space_group": "P4/mmm", "cell": {"a": 2.729, "c": 4.148}, "sites": [["Mo", "1a", 0, 0, 0], ["Pt", "1d", 0.5, 0.5, 0.5]]}}, "values": {"formation_energy_eV_per_atom": -0.282, "energy_above_hull_meV_per_atom": 66, "cohesive_energy_eV_per_atom": 5.94, "band_gap_eV": 0.0, "states_at_fermi_level_per_eV_per_atom": 0.56, "unenhanced_sommerfeld_coefficient_mJ_per_K2_per_mol_of_atoms": 1.31, "density_g_per_cm3": 15.91, "volume_Å3_per_atom": 15.19, "magnetic_order": "antiferromagnetic", "kind_of_order_is_decided_in_this_method": true, "net_moment_μB_per_formula_unit": 0.0, "formation_energy_with_spin_orbit_eV_per_atom": -0.279, "band_gap_with_spin_orbit_eV": 0.0, "states_at_fermi_level_with_spin_orbit_per_eV_per_atom": 0.56, "dimensions_of_bonding": 3, "is_polar": false, "nearest_neighbours_Å": {"Mo–Mo": 2.71, "Pt–Pt": 2.71}, "neighbours": {"Mo": "4 Mo at 2.71 Å and 8 Pt at 2.82 Å [cuboctahedron]", "Pt": "4 Pt at 2.71 Å and 8 Mo at 2.82 Å [cuboctahedron]"}, "lowest_mixture_of_other_formulas": [{"formula": "MoPt2", "space_group": "Immm", "share_of_atoms": 0.75, "formation_energy_eV_per_atom": -0.387, "structure_is_from": "the Materials Project"}, {"formula": "Mo", "share_of_atoms": 0.25}], "energy_above_that_mixture_meV_per_atom": 8}, "measured": ["Measured on MoPt (phase not stated): density 15.7 g/cm³ (approximate)."], "notes_on_the_results": {"notes": ["The crystal lies 66 meV per atom above another structure of this formula, one from the Materials Project in space group Pmma. That structure has a formation energy of −0.348 eV per atom and 15.1 Å³ per atom, and is listed with 4 atoms in its primitive cell. On its own mesh of k-points, that structure's gap is zero in r²SCAN. The Materials Project or the COD lists a sample in that space group.", "The relaxed crystal is itself among the listed phases, one built by analogy with a form of CrPt.", "DFT often gives a metal weak moments that the real one lacks, so this one's may not be real."]}, "run_times": {"relaxation_and_ground_state": ["The learned potential PET-MAD, first guess at the structure, which DFT may not use (2 atoms): 10 s on 4 vCPUs (AMD EPYC).", "r²SCAN single point, 11 runs: from 2 s (2 atoms, 294 k-points, spin-polarised) to 7 s (4 atoms, 864 k-points, spin-polarised, light settings) on 4 vCPUs (AMD EPYC), summing to 47 s.", "r²SCAN relaxation, 5 runs: from 6 s (2 atoms, 2,904 k-points, 5 steps) to 9 s (2 atoms, 6,912 k-points, 4 steps) on 4 vCPUs (AMD EPYC), summing to 37 s.", "r²SCAN relaxation (4 atoms, 3,456 k-points, spin-polarised, 5 steps): 25 s on 16 vCPUs (Intel Xeon).", "r²SCAN single point with band energies (4 atoms, 3,456 k-points, bands at 307 k-points, spin-polarised): 12 s on 16 vCPUs (Intel Xeon).", "r²SCAN single point with density of states (4 atoms, 2,662 k-points, spin-polarised): 36 s on 16 vCPUs (Intel Xeon).", "r²SCAN+SOC single point with density of states (4 atoms, 2,662 k-points): 31 s on 16 vCPUs (Intel Xeon).", "Together these used 34 vCPU-minutes."]}}